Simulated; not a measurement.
{"formula": "CrMnRh6", "space_group": "P4/mmm", "property": "magnetic ground state among collinear orders", "method": {"name": "r²SCAN", "program": "dft", "known_error": "On metals of V to Ni other than oxides and halides in our tests, it told rightly whether a magnet has a net moment or is an antiferromagnet in 82 of 96, made strong magnets' net moments 14% too large on average, and gave moments to 13 of 22 that have no magnetic order. Its competing phases and elements may have used any of our builds. Put on one zero, their energies agreed within 0.13 meV per atom in nine of ten, but about one magnetic run in fifty ended in another state."}, "notes": ["The moments are spins alone, and a site's is that within a sphere whose radius is about 0.4 of its atom's shortest bond.", "A label such as Rh1 counts that element's sites, in the structure's order.", "r²SCAN puts the magnetic metals Cr, Fe and Co too low in energy beside many of their compounds, so one that has been made can seem unstable, most of all where that element is among its competing phases.", "Plain r²SCAN's moments in the antiferromagnetic metals that we tested were about right where the measured ones are large, but 1 to 2 μB too high where those are about 2 μB or less. Plain r²SCAN also gives moments, small or large, to many metals that have no magnetic order."], "caution": "Some of these results are doubtful; see the notes after them.", "structure": {"cell": {"a": 5.369, "c": 3.786}, "sites": [["Cr", "1a", 0, 0, 0], ["Mn", "1c", 0.5, 0.5, 0], ["Rh", "2f", 0, 0.5, 0], ["Rh", "4k", 0.2472, 0.2472, 0.5]], "relaxed_in": "r²SCAN", "starting_structure": "a calculated one from the Alexandria database"}, "values": {"magnetic_order": "antiferromagnetic", "kind_of_order_is_decided_in_this_method": true, "net_moment_μB_per_formula_unit": 0.0, "site_moments_μB": {"Cr": [2.65, -2.65], "Mn": [3.81, -3.81], "Rh1": [0.03, -0.03]}, "list_of_orders": [{"order": "spins opposed in all of the Cr–Cr pairs at 3.78 Å, none of the Mn–Mn pairs at 3.78 Å, half of the Cr–Mn pairs at 3.79 Å and none of the Cr–Cr pairs at 5.36 Å", "energy_meV_per_magnetic_atom": -34}, {"order": "the ground state's order (spins opposed in all of the Cr–Cr pairs at 3.78 Å, all of the Mn–Mn pairs at 3.78 Å, all of the Cr–Mn pairs at 3.79 Å and none of the Cr–Cr pairs at 5.36 Å)", "energy_meV_per_magnetic_atom": -33}, {"order": "spins opposed in all of the Cr–Cr pairs at 3.78 Å, all of the Mn–Mn pairs at 3.78 Å, half of the Cr–Mn pairs at 3.79 Å and half of the Cr–Cr pairs at 5.36 Å", "energy_meV_per_magnetic_atom": -6.1}, {"order": "parallel spins", "energy_meV_per_magnetic_atom": 0}, {"order": "Cr opposed to Mn (spins opposed in none of the Cr–Cr pairs at 3.78 Å, none of the Mn–Mn pairs at 3.78 Å, all of the Cr–Mn pairs at 3.79 Å and none of the Cr–Cr pairs at 5.36 Å)", "energy_meV_per_magnetic_atom": 53}]}, "ground_state": {"method": "r²SCAN", "program": "dft", "energy_above_hull_meV_per_atom": 7}, "notes_on_the_results": {"notes": ["By their coarse meshes of k-points, the list's energies can be several meV off.", "Spins are opposed in all of the Cr–Cr pairs at 3.79 Å and in all of the Mn–Mn pairs at 3.79 Å.", "This is the lowest state found from ten collinear starts. The list's distances and energies, per Cr or Mn atom, are from rougher runs with fewer k-points, on the structure relaxed from parallel spins. With the two compared states relaxed and with the full k-points, this state lies 35 meV per Cr or Mn atom below parallel spins. The order that is lowest in the list ends 4.1 meV per Cr or Mn atom above this one. The list leaves out further states, from +1.0 up."]}}